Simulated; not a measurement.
{"material": "amorphous Hf₃₃Al₃₀Y₂₄Ta₁₃ oxide", "nominal_atomic_percent": {"Al": 10.73, "Hf": 11.81, "O": 64.22, "Ta": 4.65, "Y": 8.59}, "how_its_cells_were_made": "The learned potential PET-MAD-S 1.6 cooled 6 melts of about 100 atoms (starting temperature 4300 to 4500 K) at 94 to 99 K/ps, with its pressure corrected to DFT's, to 45% of their starting temperature, and then to 300 K in a few ps. VASP, in r²SCAN+rVV10 without spin, then relaxed each glass's atoms and volume at 0 K. Springs kept the hot anions from pairing. So fast a quench leaves more disorder than a real glass has, and the composition may really crystallise or unmix.", "cell": "Number 2 of 6. One cell's values scatter about the glass's.", "atoms_in_the_cell": {"Al": 11, "Hf": 12, "O": 64, "Ta": 4, "Y": 9}, "structure": {"method": "A learned potential's quench, last relaxed in r²SCAN+rVV10 by our DFT code.", "cubic_cell_side_angstrom": 10.745, "positions_angstrom": {"Al": [[10.11, 3.96, 2.09], [8.82, 8.44, 8.81], [7.99, 6.04, 3.48], [5.6, 0.35, 5.37], [8.62, 0.66, 4.01], [9.34, 9.88, 0.84], [3.29, 0.6, 1.7], [0.36, 0.94, 2.28], [1.6, 6.16, 2.54], [9.95, 10.19, 6.29], [10.63, 5.68, 5.15]], "Hf": [[4.54, 5.64, 4.17], [7.3, 3.22, 3.98], [4.68, 2.92, 6.5], [4.34, 8.15, 5.95], [6.55, 0.81, 8.85], [4.78, 3.16, 0.39], [6.0, 8.29, 9.26], [6.89, 8.0, 1.62], [10.54, 5.23, 8.07], [10.53, 2.71, 6.05], [2.33, 10.68, 4.91], [3.65, 6.08, 8.96]], "O": [[1.99, 0.57, 2.9], [5.83, 2.67, 2.49], [4.35, 4.59, 7.62], [9.99, 10.65, 3.13], [5.07, 7.35, 2.8], [7.65, 10.02, 1.49], [7.42, 9.78, 8.48], [3.02, 9.68, 6.62], [3.43, 2.31, 1.59], [1.79, 5.05, 8.62], [2.32, 7.55, 1.63], [6.56, 4.11, 0.35], [6.5, 5.1, 3.74], [8.23, 1.7, 2.46], [2.34, 7.57, 9.29], [4.23, 2.17, 9.45], [1.72, 1.88, 9.94], [4.87, 10.58, 2.22], [5.66, 1.05, 7.02], [8.96, 2.16, 4.9], [5.11, 10.19, 9.31], [8.61, 4.92, 9.06], [5.58, 6.23, 9.45], [5.83, 9.41, 5.5], [6.5, 3.49, 5.83], [3.31, 9.15, 3.82], [0.73, 4.14, 4.79], [0.3, 5.42, 1.61], [8.89, 4.41, 3.3], [0.68, 6.78, 3.89], [1.3, 10.06, 8.82], [3.0, 5.13, 2.86], [0.01, 0.25, 0.73], [2.87, 2.19, 7.36], [10.09, 0.94, 7.1], [10.06, 8.32, 1.43], [8.42, 1.56, 9.69], [9.65, 9.62, 9.87], [10.27, 7.08, 9.19], [3.48, 4.45, 10.3], [4.04, 1.12, 5.01], [7.7, 7.99, 3.49], [8.67, 10.01, 5.14], [0.37, 3.16, 8.1], [5.18, 8.36, 0.52], [6.76, 0.88, 4.16], [7.75, 7.91, 10.44], [4.49, 7.79, 7.88], [9.35, 3.83, 0.51], [2.89, 9.94, 0.73], [3.25, 6.73, 5.21], [1.27, 1.61, 5.16], [6.68, 3.08, 8.55], [9.57, 4.53, 6.46], [9.68, 8.77, 7.25], [6.18, 1.44, 0.19], [0.42, 2.65, 2.42], [7.52, 7.33, 7.93], [0.63, 9.55, 5.41], [4.0, 3.85, 4.9], [9.07, 6.6, 4.85], [0.54, 6.39, 6.65], [7.82, 6.26, 1.72], [5.85, 6.67, 5.74]], "Ta": [[3.83, 8.61, 2.04], [7.9, 3.41, 10.03], [2.44, 3.22, 8.91], [6.51, 0.96, 1.99]], "Y": [[10.54, 0.96, 9.28], [1.19, 8.29, 7.39], [7.62, 8.14, 5.84], [10.06, 8.45, 3.68], [2.33, 3.05, 3.65], [9.37, 6.24, 0.28], [6.66, 5.27, 7.6], [3.25, 0.21, 8.6], [1.12, 8.77, 10.64]]}}, "density": {"method": "The volume that VASP's r²SCAN+rVV10 gave after the learned potential's quench.", "known_error": "It was 4% from the measured density (root mean square) in 45 oxide glasses and dense films.", "g_per_cm3": 6.67}, "thermal_conductivity": {"method": "Calculated by the harmonic theory of Allen and Feldman, in r²SCAN+rVV10 without spin, by our plane-wave PAW DFT code. That relaxed the cell's atoms again at its volume, to 0.003 eV/Å, and found its force constants by perturbation theory, at 500 eV and Γ. They were interpolated to 4×4×4 wavevectors, with the long-ranged forces of the Born charges. A mode's diffusivity sums its couplings to the others by the heat flux, and we gave that sum's delta function a Gaussian's standard deviation of 1.2 meV, which is four spacings of the lower half of the modes. The modes have Bose–Einstein statistics, and the structure is frozen at every temperature. Anharmonicity, the long free paths of sound waves, any electrons' heat and a film's interfaces are left out.", "known_error": "It usually reads low, and it failed its check on films. For about 55 bulk oxide glasses at room temperature, it gave a median 0.8 of the measured value, and 0.65 to 1.1 for eight in ten. About a quarter of those were measured as diffusivities, which we multiplied by our own heat capacities. For 19 oxide and nitride films the median was 0.8 too, but that range was 0.5 to 1.6, and it predicted the changes between one laboratory's films no better than assuming none. In–Zn and In–Ga–Zn oxides read 0.45 to 0.75, and no oxide of Hf or Zr could be checked. Other temperatures are nearly unchecked, and the cold values can be much lower still, as Si₃N₄'s was at 100 K.", "at_300_k_w_per_m_k": 0.857, "along_x_y_and_z_at_300_k_w_per_m_k": [0.879, 0.922, 0.769], "by_temperature_w_per_m_k": {"100 K": 0.401, "150 K": 0.568, "200 K": 0.695, "250 K": 0.788, "300 K": 0.857, "400 K": 0.944, "500 K": 0.993, "600 K": 1.02}}, "dielectric_response": {"method": "Perturbation theory in r²SCAN+rVV10 by our DFT code, on a shifted 2×2×2 mesh, with the ions' part from the harmonic modes at Γ. One soft mode can dominate that part in a cell.", "known_error": "These weren't themselves checked against measurements. In 356 oxide cells both constants were a median 2% above those of a method in VASP, whose static constant erred by about 25% against measured oxides. That one was 1.6 to 1.8 times too high for five of nine films with much La or Zr, and only 0.4 to 0.6 of the four highest measured constants, those of Nb₂O₅, SrTa₂O₆, LaLuO₃ and a bismuth borate.", "electronic_dielectric_constant": 3.84, "static_dielectric_constant": 16.3, "mean_born_charges_e": {"Al": 2.91, "Hf": 4.78, "O": -2.26, "Ta": 5.29, "Y": 3.82}}, "run_times": ["r²SCAN+rVV10 relaxation, perturbation theory with a field and Allen–Feldman sums in our DFT code (100 atoms): 604 s on 16 vCPUs (AMD EPYC)."]}